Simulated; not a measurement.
{"formula": "SrMn(PO4)2", "space_group": "P-3", "property": "magnetic ordering temperature, exchange couplings and magnons", "method": {"name": "r²SCAN+U (U = 1.7 eV on Mn) fit to collinear orders' energies, with a classical Monte Carlo", "program": "The DFT code and UppASD 6.0.2", "known_error": "On oxides and fluorides with a U it was mostly too low, and came within a quarter of the measured ordering temperature for 7 of 9 in our first test but only 1 of 11 in a second, where it gave 0.1 to 2 times the measured one, and it was far too high for a ferromagnetic iodide."}, "notes": ["These values belong to the calculated collinear order, which may well not be the real one, and another order would have others.", "The couplings are from the energies of collinear orders, with the relaxed crystal held. 6 runs were made, in cells of up to 24 atoms. The k-meshes have 40 to 50 points.", "They are fitted to E = −Σ J e·e over pairs of unit vectors, so a positive J favours parallel spins. There are 3 couplings, out to 8.7 Å, which take in those of longer bonds. The fit has no separate term for 2 bonds within that reach, the shortest at 8.23 Å, so their couplings are either missing or taken in by others. They have as many terms as there are energies, so nothing tests the fit.", "The Curie–Weiss temperature is much rougher than an ordering temperature, and can have the wrong sign where couplings compete.", "A coupling's neighbours are the number of such pairs that an atom of its first site has, on average.", "With the same couplings, quantum spins S would have mean-field and Curie–Weiss temperatures (S + 1)/S times as large as these classical ones.", "With a U the couplings and magnons may still be too strong. Classical spins order too low, which can hide that in the temperature.", "The remaining notes are on the crystal's structure and ground state.", "In our tests on oxides, the gap in r²SCAN with a U missed measured ones by 0.5 eV on average, and was about as often too wide as too narrow.", "r²SCAN+U can choose the wrong magnetic order, or give one to a crystal that really has none."], "caution": "Some of these results are doubtful; see the notes after them.", "values": {"curie_temperature_K": 3.4, "mean_field_temperature_K": 7.1, "curie_weiss_temperature_K": 7.1, "model_keeps_the_order": true, "magnon_bandwidth_meV": 1.8, "mean_spins_with_what_they_induce_μB": {"Mn": 3.0}, "chief_couplings": [{"pair": "Mn–Mn", "distance_Å": 4.75, "neighbours": 6, "J_meV": 0.3}, {"pair": "Mn–Mn", "distance_Å": 7.25, "neighbours": 2, "J_meV": 0.0}, {"pair": "Mn–Mn", "distance_Å": 8.66, "neighbours": 6, "J_meV": 0.0}]}, "structure": {"cell": {"a": 4.75, "c": 7.247}, "sites": [["Sr", "1a", 0, 0, 0], ["Mn", "1b", 0, 0, 0.5], ["P", "2d", "1/3", "2/3", 0.2756], ["O", "2d", "1/3", "2/3", 0.067], ["O", "6g", 0.0504, 0.3358, 0.3415]], "relaxed_in": "r²SCAN+U (U = 1.7 eV on Mn)", "starting_structure": "a calculated one from the Alexandria database"}, "ground_state": {"method": "r²SCAN+U", "program": "dft", "energy_above_hull_meV_per_atom": 16, "magnetic_order": "ferromagnetic", "kind_of_order_is_decided_in_this_method": false}, "notes_on_the_results": {"notes": ["All of one atom's couplings add up to: Mn +1.82 meV.", "In the model this order is stable against every small turn, so no spiral, canting or other order lies lower.", "In one direction its order has next to no stiffness, since its layers or chains are hardly coupled or since couplings cancel, and a lone layer or chain of such spins never quite orders. So the Monte Carlo's figure is only an estimate: the temperature at which the order spreads across the finite sample that was simulated, or across one of its layers. Whether and where the real crystal orders would depend on its anisotropy and on quantum fluctuations, which are left out.", "The magnons are from linear spin-wave theory without anisotropy, and some spins twist almost freely, at least in one direction, so no stiffness is given for the long waves.", "The remaining notes are on the crystal's structure and ground state.", "The crystal lies 16 meV per atom above another structure of this formula, one from OQMD in space group C2/m.", "The magnetic order is undecided, since the lowest states are too close to rank with confidence."]}, "run_times": {"this_property": ["r²SCAN+U single point, 4 runs (24 atoms, spin-polarised): from 6 s (40 k-points) to 12 s (45 k-points) on 16 vCPUs (AMD EPYC), summing to 36 s.", "r²SCAN+U single point, 2 runs (24 atoms, 50 k-points, spin-polarised): 15 s each on 4 vCPUs (AMD EPYC).", "UppASD, classical Heisenberg Monte Carlo temperature scan with the model's ground state and spin waves (1 spin and 7 couplings per cell, supercells of some thousands of spins): 43 s on 16 vCPUs (AMD EPYC).", "Together these used 23 vCPU-minutes."]}}